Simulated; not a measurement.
{"formula": "Cs2Li2SiO4", "space_group": "P-1", "property": "phonon spectrum", "method": {"name": "harmonic phonons by finite displacements in r²SCAN", "program": "The DFT code for the forces and phonopy 4.13 for the interpolation, with our own scripts for the force constants and sums", "known_error": "In our tests of r²SCAN on insulators without moments, the highest optical frequency at Γ, without any longitudinal shift, was typically 1.3% from the measured one (91 crystals) and the entropy at 298 K 1.2% (62), with nine in ten within about 6 and 4%, but one soft polar mode was 30% too low."}, "notes": ["The force constants are from frozen waves at 8 distinct wavevectors, on a superlattice that is at least 11 Å across.", "The LO–TO splitting is from Born charges and ε∞ found by perturbation theory with r²SCAN.", "The optical frequencies at Γ are without the shift of the longitudinal modes.", "The sums over the modes are given whether or not the crystal survives to each temperature, and leave out anharmonicity and thermal expansion.", "An instability between the calculated wavevectors could be missed, as could a weak one to a uniform strain.", "The Debye temperature is that of a Debye spectrum with the same mean frequency, and can lie far from the usual one, which rests on the sound waves.", "The dispersion's lines are in the reciprocal axes of the conventional cell, and run from Γ up to the wave that doubles the primitive cell. A point with * is interpolated, which is least sure for the lowest branches, and can make a real mode imaginary. At ζ = 0 the longitudinal modes have their shift for that direction.", "Wavevectors q are in the reciprocal axes of the conventional cell.", "The remaining notes are on the crystal's structure and ground state.", "The gap in r²SCAN is typically 20 to 30% too narrow, by our tests."], "structure": {"cell": {"a": 5.551, "b": 5.749, "c": 9.307, "alpha": 84.06, "beta": 76.61, "gamma": 87.33}, "sites": [["Cs", "2i", 0.0173, 0.152, 0.2862], ["Cs", "2i", 0.2876, 0.7329, 0.0168], ["Li", "2i", 0.1979, 0.5891, 0.421], ["Li", "2i", 0.4346, 0.1866, 0.4396], ["Si", "2i", 0.359, 0.3164, 0.7024], ["O", "2i", 0.149, 0.3589, 0.5994], ["O", "2i", 0.237, 0.2057, 0.8694], ["O", "2i", 0.4241, 0.8595, 0.3896], ["O", "2i", 0.4952, 0.4422, 0.2939]], "relaxed_in": "r²SCAN", "starting_structure": "a calculated one from the Materials Project"}, "values": {"has_imaginary_modes": false, "highest_frequency_cm-1": 976, "optical_frequencies_at_gamma_cm-1": [48, 52, 56, 57, 69, 73, 78, 87, 99, 112, 116, 116, 130, 146, 177, 183, 189, 201, 203, 215, 244, 306, 316, 348, 361, 363, 378, 388, 398, 405, 425, 433, 448, 458, 469, 471, 495, 521, 532, 536, 568, 582, 613, 789, 794, 795, 817, 865, 869, 923, 956], "highest_longitudinal_frequency_at_gamma_cm-1": 976, "frequencies_at_zone_boundary_cm-1": {"q = (1/2, 1/2, 0)": [23, 37, 46, 52, 53, 58, 76, 79, 85, 90, 96, 100, 123, 128, 146, 148, 161, 187, 190, 199, 219, 227, 230, 249, 306, 316, 324, 350, 358, 362, 372, 391, 412, 414, 441, 446, 448, 471, 497, 504, 515, 546, 556, 572, 584, 601, 793, 795, 815, 846, 863, 895, 919, 936], "q = (1/2, 1/2, 1/2)": [31, 40, 48, 50, 52, 57, 75, 81, 83, 90, 97, 105, 118, 129, 148, 160, 164, 173, 190, 199, 221, 222, 230, 246, 306, 315, 328, 348, 357, 361, 373, 391, 412, 418, 441, 446, 448, 469, 501, 501, 517, 546, 556, 570, 581, 603, 793, 794, 816, 846, 862, 898, 927, 927], "q = (0, 0, 1/2)": [32, 36, 38, 43, 49, 56, 58, 68, 73, 79, 95, 100, 111, 117, 127, 132, 148, 173, 184, 190, 201, 204, 217, 250, 306, 317, 350, 361, 364, 380, 392, 398, 404, 428, 433, 449, 458, 469, 474, 495, 531, 531, 536, 568, 613, 614, 793, 794, 804, 817, 865, 875, 957, 964], "q = (0, 1/2, 0)": [33, 44, 47, 51, 55, 56, 67, 77, 80, 90, 95, 99, 109, 129, 131, 143, 158, 176, 190, 192, 213, 216, 233, 250, 309, 312, 338, 350, 360, 371, 387, 397, 423, 424, 434, 445, 460, 465, 483, 506, 508, 520, 539, 578, 589, 608, 792, 794, 810, 824, 873, 912, 935, 938], "q = (1/2, 0, 0)": [36, 38, 47, 55, 58, 59, 68, 78, 79, 92, 96, 106, 109, 124, 125, 164, 168, 176, 185, 187, 201, 228, 228, 240, 315, 317, 339, 359, 366, 368, 378, 386, 402, 419, 440, 446, 457, 463, 478, 502, 533, 547, 562, 562, 573, 614, 794, 795, 815, 832, 862, 901, 933, 935], "q = (0, 1/2, 1/2)": [36, 37, 50, 52, 54, 60, 68, 70, 88, 90, 96, 97, 106, 109, 130, 144, 178, 180, 187, 192, 210, 216, 235, 249, 311, 312, 328, 355, 359, 372, 387, 397, 422, 424, 434, 446, 461, 466, 483, 505, 510, 520, 538, 580, 586, 611, 792, 795, 809, 823, 872, 912, 923, 951], "q = (1/2, 0, 1/2)": [39, 40, 48, 53, 57, 63, 64, 66, 85, 92, 99, 104, 113, 122, 124, 152, 165, 178, 187, 192, 202, 229, 232, 239, 312, 318, 336, 354, 365, 368, 378, 388, 405, 419, 440, 448, 453, 465, 480, 499, 532, 546, 559, 565, 581, 614, 793, 795, 815, 831, 858, 911, 919, 942]}, "dispersion_cm-1": {"(ζ, 0, 0)": {"ζ = 0": [0, 0, 0, 48, 53, 56, 57, 70, 73, 80, 87, 101, 112, 116, 130, 144, 146, 178, 183, 189, 201, 204, 218, 244, 316, 322, 348, 361, 363, 378, 388, 398, 408, 427, 433, 451, 464, 469, 495, 506, 527, 532, 540, 568, 582, 613, 790, 794, 817, 822, 865, 879, 945, 956], "ζ = 1/4*": [27, 34, 44, 52, 54, 59, 60, 69, 77, 85, 91, 104, 112, 118, 130, 155, 164, 179, 180, 191, 194, 210, 224, 243, 316, 321, 342, 358, 365, 371, 388, 399, 402, 420, 436, 448, 463, 473, 475, 503, 535, 537, 550, 566, 578, 614, 792, 794, 816, 828, 864, 889, 940, 946], "ζ = 1/2": [36, 38, 47, 55, 58, 59, 68, 78, 79, 92, 96, 106, 109, 124, 125, 164, 168, 176, 185, 187, 201, 228, 228, 240, 315, 317, 339, 359, 366, 368, 378, 386, 402, 419, 440, 446, 457, 463, 478, 502, 533, 547, 562, 562, 573, 614, 794, 795, 815, 832, 862, 901, 933, 935]}, "(0, ζ, 0)": {"ζ = 0": [0, 0, 0, 48, 53, 56, 57, 70, 73, 78, 87, 100, 116, 116, 130, 141, 146, 178, 183, 189, 201, 207, 217, 244, 316, 318, 348, 361, 367, 378, 391, 398, 413, 426, 433, 450, 461, 469, 491, 495, 530, 532, 536, 568, 582, 613, 791, 794, 815, 817, 865, 887, 945, 956], "ζ = 1/4*": [28, 32, 45, 49, 53, 56, 59, 68, 77, 87, 90, 103, 110, 118, 130, 146, 159, 172, 185, 199, 205, 214, 216, 245, 311, 316, 342, 358, 363, 377, 390, 397, 415, 430, 432, 448, 461, 466, 485, 502, 515, 524, 541, 574, 585, 611, 791, 794, 812, 822, 869, 897, 942, 947], "ζ = 1/2": [33, 44, 47, 51, 55, 56, 67, 77, 80, 90, 95, 99, 109, 129, 131, 143, 158, 176, 190, 192, 213, 216, 233, 250, 309, 312, 338, 350, 360, 371, 387, 397, 423, 424, 434, 445, 460, 465, 483, 506, 508, 520, 539, 578, 589, 608, 792, 794, 810, 824, 873, 912, 935, 938]}, "(0, 0, ζ)": {"ζ = 0": [0, 0, 0, 48, 54, 56, 57, 70, 73, 87, 89, 112, 113, 116, 130, 133, 146, 179, 183, 189, 201, 204, 215, 244, 306, 316, 348, 361, 364, 378, 392, 398, 405, 428, 433, 450, 458, 469, 474, 495, 531, 532, 536, 568, 613, 613, 793, 794, 804, 817, 865, 875, 956, 965], "ζ = 1/4*": [19, 22, 29, 47, 50, 55, 58, 69, 73, 83, 91, 106, 113, 121, 126, 132, 148, 176, 184, 190, 201, 204, 216, 247, 306, 317, 349, 361, 364, 379, 392, 398, 404, 428, 433, 450, 458, 469, 474, 495, 531, 531, 536, 568, 613, 613, 793, 794, 804, 817, 865, 875, 956, 965], "ζ = 1/2": [32, 36, 38, 43, 49, 56, 58, 68, 73, 79, 95, 100, 111, 117, 127, 132, 148, 173, 184, 190, 201, 204, 217, 250, 306, 317, 350, 361, 364, 380, 392, 398, 404, 428, 433, 449, 458, 469, 474, 495, 531, 531, 536, 568, 613, 614, 793, 794, 804, 817, 865, 875, 957, 964]}}, "density_of_states": {"bin_width_cm-1": 50, "percent_of_modes": [6, 14, 8, 9, 7, 0, 6, 9, 8, 6, 6, 5, 2, 0, 0, 4, 4, 3, 4, 1]}, "mean_frequency_cm-1": 363, "mean_frequency_by_element_cm-1": {"Cs": 72, "Li": 429, "Si": 566, "O": 425}, "debye_temperature_of_the_mean_frequency_K": 697, "widest_gap_cm-1": 173, "branch_groups": [{"branches": 24, "range_cm-1": [0, 250], "kinetic_energy_percent": {"Cs": 50, "O": 39}}, {"branches": 22, "range_cm-1": [303, 616], "kinetic_energy_percent": {"Li": 50, "O": 43}}, {"branches": 8, "range_cm-1": [789, 976], "kinetic_energy_percent": {"O": 63, "Si": 35}}], "zero_point_energy_meV_per_atom": 67.5, "vibrational_free_energy_meV_per_atom": {"50 K": 67, "100 K": 64, "200 K": 50, "298 K": 30, "600 K": -70, "1000 K": -256}, "vibrational_entropy_J_per_K_mol_atoms": {"50 K": 3.5, "100 K": 8.5, "200 K": 16.9, "298 K": 23.7, "600 K": 38.5, "1000 K": 50.5}, "isochoric_heat_capacity_J_per_K_mol_atoms": {"50 K": 5.2, "100 K": 9.4, "200 K": 15.2, "298 K": 18.7, "600 K": 22.8, "1000 K": 24.1}, "isochoric_specific_heat_at_298_K_J_per_g_K": 0.453, "mean_on_site_force_constant_N_per_m": {"Cs": 51, "Li": 81, "Si": 695, "O": 234}, "rms_displacement_along_one_axis_at_298_K_Å": {"Cs": 0.136, "Li": 0.117, "Si": 0.09, "O": 0.114}, "rms_displacement_along_one_axis_at_0_K_Å": {"Cs": 0.046, "Li": 0.081, "Si": 0.045, "O": 0.063}, "rms_displacement_by_axis_at_298_K_Å": {"Cs": {"a": 0.128, "b": 0.129, "c": 0.144}, "Li": {"a": 0.113, "b": 0.111, "c": 0.126}, "Si": {"a": 0.084, "b": 0.085, "c": 0.1}, "O": {"a": 0.107, "b": 0.113, "c": 0.121}}}, "ground_state": {"method": "r²SCAN", "program": "dft", "energy_above_hull_meV_per_atom": 0, "magnetic_order": "none"}, "notes_on_the_results": {"notes": ["The zone's boundary is listed only where a wave doubles the cell. The softest mode there has 88% of its kinetic energy on Cs. Cs moves furthest."]}, "run_times": {"this_property": ["r²SCAN single point, 55 runs (18 atoms, 48 k-points): 14 to 25 s each on 4 vCPUs (AMD EPYC), summing to 17 min.", "r²SCAN single point, 189 runs (36 atoms, 24 k-points): 9 to 20 s each on 16 vCPUs (AMD EPYC), summing to 44 min.", "r²SCAN DFPT permittivity and Born charges with their ground state (18 atoms, 36 k-points, further k-points of its own for the field's response): 17 s on 16 vCPUs (AMD EPYC).", "phonopy, phonon spectrum and thermal properties from given force constants (18 atoms): 8 s on 4 vCPUs (AMD EPYC).", "phonopy, phonon density of states from given force constants (18 atoms): 4 s on 4 vCPUs (AMD EPYC).", "phonopy, phonon dispersion from given force constants (18 atoms): 2 s on 4 vCPUs (AMD EPYC).", "Together these used 13 vCPU-hours."]}}